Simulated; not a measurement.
{"formula": "YNiGe2", "space_group": "Immm", "property": "orbital make-up of the electronic states", "method": {"name": "r²SCAN, with Löwdin's projections of the states", "program": "our DFT code", "known_error": "In our tests on 61 crystals, our DFT code and VASP agreed within 0.05 eV on a centre and 1 point on a share nine times in ten, but another choice of orbitals often changes a share by 10 to 60% of itself, and typically moves a centre by 0.1 eV, or by 0.3 for an early metal's d and 0.7 for a metal's p."}, "notes": ["Our DFT code projects the states on free atoms' orbitals, made orthogonal by Löwdin's method, and our own script averages over energy, so counts and shares are approximate.", "A shell's centre is the mean energy of the middle 80% of its filled states, over all its element's atoms, and its marks are the means around their 10% and 90% points. Its count includes its share of the bonds, so a formally empty shell has one too.", "Energies are from the Fermi level, and states are counted down to −12 eV, or −17 for Y 4d, Ge 4s and Ge 4p. A shell may have gaps between its marks, so its centre is a mean and needn't be a level. Weight in a distant band can pull a mark far out, and the centre too.", "Densities of states are of both spins, and are converged to about 5%, except beside narrow peaks and in dips. Those at the Fermi level are averaged over about 0.1 eV, so beside a steep edge they take in its tail.", "The rest of the states lies in shells that aren't named, such as most elements' outer s, or in no orbital, as between the atoms. Most metals' empty p shells aren't projected on, so their neighbours' counts and shares take in part of that weight.", "The d shell of Y is wide enough to take in part of the neighbours' states, so its weight in the filled states and at the Fermi level can be too high."], "structure": {"cell": {"a": 4.154, "b": 8.466, "c": 15.918}, "sites": [["Y", "4g", 0, 0.2417, 0], ["Y", "4i", 0, 0, 0.2042], ["Ni", "8l", 0, 0.2492, 0.3515], ["Ge", "4i", 0, 0, 0.4207], ["Ge", "4j", 0.5, 0, 0.0768], ["Ge", "8l", 0, 0.3424, 0.196]], "relaxed_in": "r²SCAN", "starting_structure": "a guess, made by putting other elements into another crystal's structure, and relaxing or resizing it with learned potentials"}, "values": {"filled_shells": {"Y 4d": {"electrons_per_atom": 2.2, "centre_eV": -3.01, "lower_mark_eV": -8.8, "upper_mark_eV": -0.6}, "Ni 3d": {"electrons_per_atom": 8.9, "centre_eV": -2.39, "lower_mark_eV": -3.7, "upper_mark_eV": -1.3}, "Ge 4s": {"electrons_per_atom": 1.4, "centre_eV": -9.0, "lower_mark_eV": -11.3, "upper_mark_eV": -4.2}, "Ge 4p": {"electrons_per_atom": 2.9, "centre_eV": -3.41, "lower_mark_eV": -7.2, "upper_mark_eV": -1.1}}, "states_at_the_fermi_level_per_eV_per_atom": 0.36, "mean_states_per_eV_per_atom_in_ranges_from_the_fermi_level": {"−1.5 to 0 eV": 0.51, "−0.3 to 0 eV": 0.33, "0 to 0.3 eV": 0.33, "0 to 1.5 eV": 0.34}, "shares_at_the_fermi_level_percent": {"Y 4d": 33, "Ge 4p": 31, "Ni 3d": 26, "Ge 4s": 5, "the rest": 6}, "states_at_the_fermi_level_per_eV_per_atom_of_its_element": {"Y 4d": 0.48, "Ni 3d": 0.37, "Ge 4s": 0.035, "Ge 4p": 0.23}}, "ground_state": {"method": "r²SCAN", "program": "our DFT code", "energy_above_hull_meV_per_atom": 14, "magnetic_order": "none"}, "notes_on_the_results": {"notes": ["Within 1.5 eV of the Fermi level the density of states, per eV and atom and averaged over about 0.1 eV, is highest (0.91) at −1.20 eV. Within 1.5 eV of the Fermi level it is lowest (0.25) at +0.60 eV.", "The remaining notes are on the crystal's structure and ground state.", "The crystal lies 14 meV per atom above another structure of this formula, one from the Materials Project in space group Cmcm."]}, "run_times": {"this_property": ["Our DFT code, r²SCAN single point with density of states (16 atoms, 9×9×9 k-mesh, 16×16×16 k-mesh for the density of states): 4.0 min on 16 vCPUs (Intel Xeon)."]}}